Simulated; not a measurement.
{"formula": "CsPb2Br5", "space_group": "I4/mcm", "property": "relaxed structure and ground state", "method": {"name": "PBE0", "program": "dft", "in_general": "The crystal is relaxed with density functional theory in a plane-wave PAW code, using PBE0, a hybrid functional with a quarter of exact exchange, with spin. DFT starts from a learned potential's guess (PET-MAD or PET-OMat) where that lies near the starting structure, and from the starting structure too where the guess goes far. A few collinear magnetic orders are tried wherever a moment survives, and the relaxation keeps the starting symmetry unless such an order lowers it. All this is at 0 K, for perfectly ordered crystals, without zero-point energy, spin–orbit coupling, a Hubbard U or long-range dispersion forces. Here r²SCAN relaxes each crystal first and searches its magnetic orders. PBE0 then relaxes it again on a coarser k-mesh, and its energy is corrected to the usual mesh by the change that r²SCAN shows between the two. In HSE06, where we tested it, that leaves an error of about 2 meV per atom in an insulator, and up to 20 in a metal. Where both functionals give a crystal no moments and a gap of over 0.15 eV, and r²SCAN shows that the coarser mesh displaces its structure, that is corrected in the same way.", "caveats": ["Here k is in the reciprocal axes of the conventional cell. PBE0 is meant for wide gaps. In our tests, those that it put under 5 eV were 0.5 eV too wide on average, though ZnO's and AgCl's were a little too narrow.", "Spin–orbit coupling, which is left out, may narrow this gap. In our tests on 186 insulators with lead, pooled over methods from PBE and r²SCAN to hybrids and G₀W₀, it took 0.3 eV off the gap in the median, and up to 1.4."]}, "structure": {"cell": {"a": 8.545, "c": 15.955}, "sites": [["Cs", "4a", 0, 0, 0.25], ["Pb", "8h", 0.1706, 0.6706, 0], ["Br", "4c", 0, 0, 0], ["Br", "16l", 0.1547, 0.6547, 0.3763]], "relaxed_in": "PBE0", "starting_structure": "a calculated one from the Materials Project", "before_relaxation": {"space_group": "I4/mcm", "cell": {"a": 8.537, "c": 15.586}, "sites": [["Cs", "4a", 0, 0, 0.25], ["Pb", "8h", 0.1674, 0.6674, 0], ["Br", "4c", 0, 0, 0], ["Br", "16l", 0.1538, 0.6538, 0.3736]]}}, "values": {"volume_Å3_per_atom": 36.41, "density_g_per_cm3": 5.4, "formation_energy_eV_per_atom": -1.284, "band_gap_eV": 4.61, "least_direct_gap_eV": 4.9, "magnetic_order": "none"}, "notes_on_the_results": {"notes": ["Relaxed CsPb₂Br₅: space group I4/mcm, 16 atoms in the primitive cell, 36.41 Å³ per atom, 5.40 g/cm³", "Neighbours: Cs has 10 Br (8 at 3.81 and 2 at 3.99 Å). Pb has 8 Br (2 at 2.89, 2 at 3.17 and 4 at 3.41 Å). Br1 has 4 Pb at 3.17 Å and 2 Cs at 3.99 Å. Br2 has 3 Pb (1 at 2.89 and 2 at 3.41 Å) and 2 Cs at 3.81 Å.", "Formation energy: −1.284 eV per atom, from bcc Cs (space group Im-3m), fcc Pb (space group Fm-3m) and solid Br₂ (space group Cmce).", "Magnetism: no moments.", "r²SCAN had relaxed the crystal to 35.34 Å³ per atom.", "Band gap (PBE0): 4.61 eV, indirect, from a point near k = (0.5, 0, 0) to the zone-boundary point k = (0, 0, 1). The least direct gap is 4.90 eV, at the zone-boundary point k = (0, 0, 1). Spin–orbit coupling, which is left out, may narrow this gap. In our tests on 186 insulators with lead, pooled over methods from PBE and r²SCAN to hybrids and G₀W₀, it took 0.3 eV off the gap in the median, and up to 1.4. On this structure r²SCAN's gap is 3.47 eV, and its least direct gap is 3.63 eV. Here k is in the reciprocal axes of the conventional cell. PBE0 is meant for wide gaps. In our tests, those that it put under 5 eV were 0.5 eV too wide on average, though ZnO's and AgCl's were a little too narrow."]}, "run_times": {"this_calculation": ["The learned potential PET-MAD, first guess at the structure, which DFT may not use (16 atoms): 8 s on 4 vCPUs (AMD EPYC).", "r²SCAN single point, 3 runs (16 atoms): from 5 s (9 k-points) to 10 s (16 k-points, spin-polarised) on 4 vCPUs (AMD EPYC), summing to 24 s.", "r²SCAN relaxation (16 atoms, 16 k-points, 6 steps): 17 s on 4 vCPUs (AMD EPYC).", "r²SCAN relaxation (16 atoms, 75 k-points, 2 steps): 6 s on 16 vCPUs (AMD EPYC).", "PBE0 relaxation (16 atoms, 9 k-points, 6 steps): 75 s on 16 vCPUs (AMD EPYC).", "r²SCAN single point with band energies, 2 runs (16 atoms, 16 k-points): 9 s (bands at 38 k-points) and 22 s (bands at 31 k-points) on 16 vCPUs.", "PBE0 single point with band energies (16 atoms, 16 k-points, bands at 1 k-point): 24 s on 16 vCPUs (AMD EPYC).", "Together these used 40 vCPU-minutes."]}}